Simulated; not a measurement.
{"formula": "PbLu2Se4", "space_group": "Pnma", "property": "relaxed structure and formation energy", "method": {"name": "r²SCAN+rVV10", "program": "dft"}, "notes": ["The values with spin–orbit coupling rest on a further run, with no atom moved. All the others leave it out. In our tests on four compounds of Pb, formation energies lay 0.12 eV per atom below measured enthalpies on average without the coupling, and 0.03 below with it.", "The hull is built from a list of measured and predicted phases of these elements, in the same method. Most of those were relaxed by a learned potential and then loosely by DFT, which in a few left the potential's cell as it was.", "Without spin–orbit coupling, which lowers free atoms of Tl, Pb, Bi and Po, the cohesive energy is too high.", "A label such as Lu1 counts that element's sites, in the structure's order.", "The formation energy is relative to fcc Pb, hcp Lu (ferromagnetic in r²SCAN+rVV10, unlike the real metal; the moments lower that metal by about 25 meV per Lu atom) and trigonal Se.", "Without spin–orbit coupling, the gap in r²SCAN+rVV10 of a compound of Pb, Bi or Po can be far wider than the real one, as it is in PbTe and Bi₂Te₃.", "With spin–orbit coupling a gap in r²SCAN+rVV10 is usually too narrow, so it needn't be nearer the real one than the gap without."], "caution": "Some of these results are doubtful; see the notes after them.", "values": {"formation_energy_eV_per_atom": -1.683, "energy_above_hull_meV_per_atom": 4, "cohesive_energy_eV_per_atom": 4.98, "band_gap_eV": 1.95, "gap_is_direct": false, "least_direct_gap_eV": 2.18, "density_g_per_cm3": 7.89, "volume_Å3_per_atom": 26.26, "magnetic_order": "none", "formation_energy_with_spin_orbit_eV_per_atom": -1.645, "band_gap_with_spin_orbit_eV": 1.62, "least_direct_gap_with_spin_orbit_eV": 1.8, "dimensions_of_bonding": 3, "is_polar": false, "nearest_neighbours_Å": {"Lu–Se": 2.76, "Pb–Se": 3.05}, "neighbours": {"Pb": "7 Se at 3.05 to 3.26 Å [1 more Se at 3.74 Å]", "Lu1 and Lu2": "6 Se at 2.76 to 2.85 Å [LuSe₆ octahedron, angles 84 to 99°]", "Se1 and Se2": "3 Lu at 2.76 to 2.85 Å and 2 Pb at 3.15 to 3.17 Å", "Se3": "3 Lu at 2.79 Å and 2 Pb at 3.26 Å", "Se4": "3 Lu (1 at 2.76 and 2 at 2.77 Å) and 1 Pb at 3.05 Å"}, "shortest_distances_of_other_pairs_Å": {"Pb–Lu": 3.91}, "lowest_mixture_of_other_formulas": [{"formula": "Lu2Se3", "space_group": "Fddd", "share_of_atoms": 0.714, "formation_energy_eV_per_atom": -2.095, "structure_is_from": "the Materials Project"}, {"formula": "PbSe", "space_group": "Fm-3m", "share_of_atoms": 0.286, "formation_energy_eV_per_atom": -0.669, "structure_is_from": "the Materials Project"}], "energy_above_that_mixture_meV_per_atom": 4}, "measured": ["Measured: density 7.8206 g/cm³ (orthorhombic, calculated from X-ray cell)."], "structure": {"cell": {"a": 12.559, "b": 4.02, "c": 14.563}, "sites": [["Pb", "4c", 0.2536, 0.25, 0.1733], ["Lu", "4c", 0.057, 0.25, 0.3856], ["Lu", "4c", 0.0874, 0.25, 0.9081], ["Se", "4c", 0.0923, 0.25, 0.5729], ["Se", "4c", 0.2979, 0.25, 0.8356], ["Se", "4c", 0.3748, 0.25, 0.5366], ["Se", "4c", 0.4597, 0.25, 0.284]], "relaxed_in": "r²SCAN+rVV10", "before_relaxation": {"source": "a calculated one from the Materials Project", "space_group": "Pnma", "cell": {"a": 12.612, "b": 4.069, "c": 14.749}, "sites": [["Pb", "4c", 0.2405, 0.25, 0.1669], ["Lu", "4c", 0.0602, 0.25, 0.3876], ["Lu", "4c", 0.0833, 0.25, 0.9031], ["Se", "4c", 0.0893, 0.25, 0.5756], ["Se", "4c", 0.2945, 0.25, 0.8321], ["Se", "4c", 0.3734, 0.25, 0.5308], ["Se", "4c", 0.4708, 0.25, 0.2851]]}}, "notes_on_the_results": {"notes": ["DFT reaches this structure both by itself and after a learned potential has taken the relaxation's first steps. No distortion of lower symmetry was looked for, except any that an order of spins or orbitals brings, so the crystal may be unstable against one.", "Through its 7 Se, Pb shares faces with 2 Pb and 1 Lu, edges with 4 Lu, and corners with 10 Lu. Through its 6 Se, Lu1 shares a face with 1 Pb, edges with 1 Pb and 4 Lu, and corners with 6 Pb and 4 Lu (Lu–Se–Lu 120 to 133°). Through its 6 Se, Lu2 shares edges with 3 Pb and 4 Lu, and corners with 4 Pb and 4 Lu (Lu–Se–Lu 120 to 133°).", "Learned potentials relaxed some other structures of this formula and put them higher, and DFT didn't calculate them. The nearest is in space group I4_1/amd, and is estimated to lie about 75 meV per atom higher.", "The relaxed crystal is itself among the listed phases, one from the Materials Project, and the Materials Project or the COD lists a sample in its space group.", "No moments survive from a start with parallel spins.", "The band gap is indirect, from Γ to a point near k = (0, 0.49, 0). The least direct gap lies at Γ. Here k is in the reciprocal axes of the conventional cell.", "Its band edges weren't searched for again with spin–orbit coupling, so its gap with that may be too wide."], "on_the_method": {"known_error": "On compounds with a large volume per atom in our tests, it missed measured formation enthalpies by 0.06 eV per atom and volumes by 1.7% on average. Its competing phases and elements may have used any of our builds. Put on one zero, their energies agreed within 0.13 meV per atom in nine of ten, but about one magnetic run in fifty ended in another state."}}, "run_times": {"relaxation_and_ground_state": ["r²SCAN+rVV10 single point, 3 runs (28 atoms): from 11 s to 17 s (both of those: 12 k-points, spin-polarised) on 16 vCPUs (AMD EPYC), summing to 44 s.", "r²SCAN+rVV10 single point (28 atoms, 8 k-points): 13 s on 4 vCPUs (AMD EPYC).", "r²SCAN+rVV10 relaxation, 2 runs (28 atoms, 6 steps): 15 s (8 k-points) and 18 s (12 k-points) on 16 vCPUs (AMD EPYC).", "r²SCAN+rVV10 single point with band energies, 3 runs (28 atoms, 12 k-points): from 11 s (bands at 15 k-points) to 34 s (bands at 46 k-points) on 16 vCPUs, summing to 57 s.", "r²SCAN+rVV10+SOC single point with band energies (28 atoms, 8 k-points, bands at 14 k-points): 42 s on 16 vCPUs (AMD EPYC).", "Together these used 48 vCPU-minutes."]}}